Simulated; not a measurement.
{"formula": "SnTe2", "space_group": "P-3m1", "property": "electron–phonon coupling and superconductivity", "method": {"name": "An attempt at harmonic phonons and their coupling to the electrons by linear response in PBEsol, with spin–orbit coupling, and then at the isotropic Eliashberg equations, with an assumed μ* of 0.13, the conventional value (arXiv:cond-mat/9604124), which we take at the phonons' root mean square energy", "program": "dft"}, "notes": ["The second relaxation and the linear response have no dispersion forces.", "The second relaxation has no spin–orbit coupling.", "It's in PBEsol since we don't run r²SCAN's linear response with spin–orbit coupling."], "caution": "Some of these results are doubtful; see the notes after them.", "structure": {"cell": {"a": 4.14, "c": 6.513}, "sites": [["Sn", "1a", 0, 0, 0], ["Te", "2d", "1/3", "2/3", 0.2678]], "relaxed_in": "r²SCAN+rVV10", "starting_structure": "a calculated one from the Alexandria database"}, "values": {"electron_phonon_coupling_lambda": null, "superconducting_temperature_K": null}, "ground_state": {"method": "r²SCAN+rVV10", "program": "dft", "energy_above_hull_meV_per_atom": 50, "magnetic_order": "none"}, "notes_on_the_results": {"notes": ["No value is given. PBEsol relaxes it to a rather different crystal.", "The run's numbers follow all the same. They may be far off.", "The DFT code relaxed the crystal again in PBEsol, where its volume is 6.5% smaller, its cell's proportions change by 20% and its atoms move by up to 0.26 Å. Linear response gave its harmonic phonons and their coupling to the electrons, with spin–orbit coupling, on a mesh that stands for a supercell 16 Å wide. The electrons' smearing of 0.4 eV, with which the phonons were calculated, can hide a weak charge-density wave. For the sums over the Fermi surface, the phonons and their coupling were interpolated onto a much denser mesh.", "Coupling: λ = 0.77, with 0.52 states per eV per atom at PBEsol's Fermi level. The phonons that couple have a logarithmic mean of 6.8 meV and a root mean square of 9.5 meV, so λ⟨ω²⟩ = 69 meV². That product goes inversely as the mass of the atoms that move, so it weighs light atoms most, and compares the strength of scattering only between crystals of like masses. The highest phonon is 17.9 meV.", "Phonons under 7.6 meV give half of λ. By wavevector, the 38% of the zone that couples most strongly gives half. The three lowest of the 9 branches give 55%. By the atoms that move, Sn gives 0.24 and Te gives 0.53.", "Transition: the isotropic Eliashberg equations give 2.5 K with an assumed repulsion of μ* = 0.13 at the phonons' root mean square energy, 3.3 K with 0.10 and 1.8 K with 0.16. McMillan's formula gives 2.8 K, and Allen and Dynes's 2.9 K.", "The anisotropic equations, which let the gap vary over the Fermi surface as it can in a clean crystal, and follow the density of states away from the Fermi level, give 2.6 K. At a quarter of that temperature, the middle 90% of the states at the Fermi level have gaps of 0.34 to 0.48 meV, a spread of 36% of their mean.", "The coupling makes the electrons 1 + λ = 1.77 times as heavy, and with that their heat capacity over the temperature is γ = 6.55 mJ/(mol K²) per formula unit. The bands alone give a plasma energy of E = 6.7 eV and a Fermi speed of v = 0.99 × 10⁶ m/s, in the mean over directions. Without defects, the London penetration depth is then ħc√(1 + λ)/E = 39 nm. Mitrović's fit gives a superconducting gap of Δ = 0.389 meV for the isotropic transition, and so a coherence length of ħv/(πΔ(1 + λ)) = 301 nm.", "With an eighth of the points on the mesh for the Fermi surface, λ comes out 1% lower, and the transition within 0.1 K. The full mesh's density of states is within 3% of the converged one. There were 2 runs, in which the phonons' mesh, the k-points and the Fermi surface's mesh stood for supercells of the following widths. At 13, 39 and 103 Å, the softest phonons depended much on their interpolation, and λ was 0.76. The run at 16, 32 and 127 Å gave this result. At q = (0.5, 0, 0.5) in the reciprocal axes of the cell that is given, where a distortion would double the primitive cell, the phonons are merely interpolated, so an instability there could be missed. Correcting the interpolated phonons on a finer mesh of k-points moves λ by an estimated 15%, so it is rougher than usual.", "The remaining notes are on the crystal's structure and ground state.", "The crystal's relaxation moved far from the starting structure.", "Another structure of this formula, one built by analogy with a form of SnS₂, in space group P6_3mc, lies 8 meV per atom below the crystal."], "on_the_method": {"known_error": "In our tests on 11 heavy superconductors it gave 0.4 to 3.4 times the measured transition temperatures, and typically 0.8 times. Those runs had passed the checks that this one failed."}}, "run_times": {"this_property": ["PBEsol single point (3 atoms, 144 k-points): 5 s on 4 vCPUs (Intel Xeon).", "PBEsol relaxation, 3 runs (3 atoms): from 14 s (450 k-points, 11 steps) to 20 s (525 k-points, 6 steps) on 4 vCPUs (Intel Xeon), summing to 49 s.", "PBEsol+SOC DFPT electron–phonon coupling with its ground state, Boltzmann resistivity and Eliashberg equations, 2 runs (3 atoms): 39 min (486 k-points, 18-point q-mesh, 9,216-point fine k- and q-mesh) and 58 min (288 k-points, 36-point q-mesh, 18,432-point fine k- and q-mesh) on 60 vCPUs (Intel Xeon).", "Together these used 97 vCPU-hours."]}}